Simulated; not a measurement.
{"property": "binding energies and charge levels of a defect pair", "host": "zinc-blende InP", "formula": "InP", "space_group": "F-43m", "defect": "Zn on a site of In next to Zn on a site of In", "symbol": "Zn_In–Zn_In", "method": "The defects' values and the gaps are calculated by DFT, and not measured. The main ones are the hybrid HSE06's, with r²SCAN's beside them where those were obtained. The program is the DFT code, a plane-wave PAW code, at 420 eV, with one mean-value k-point in each supercell. In every functional the cell is held at r²SCAN's lattice, and the host's sites and the distances between them are r²SCAN's. At each charge r²SCAN relaxed many starts in the small cell (sites, bonds made or broken, spins and random moves), and the best of those in the main cell. HSE06 then relaxed the best few at the charges that might be stable, with further starts where a carrier might settle on one atom. In the main cell the lowest states' energies add r²SCAN's change from that k-point to a 2×2×2 mesh. Charged cells have Kumagai and Oba's correction (Phys. Rev. B 89, 195205), by our own code, with the static permittivity. Band edges are the perfect crystal's in the same functional, a hybrid's from a coarse mesh plus r²SCAN's change to a fine one, and they aren't shifted to the measured gap. As a check of the size, r²SCAN's lowest structures were relaxed again in the large cell. There is no spin–orbit coupling, dispersion term or vibrational energy. Each run's spin is collinear and fixed. Open shells with no net spin were tried only on dangling bonds in a covalent crystal, or where some moments had turned over by themselves. Holes on separate anions were mostly tried only with parallel spins, so their net spin is undecided.", "known_error": "Against 60 measured levels of pairs, most of them in Si and none a deep one in an oxide, this method's HSE06 missed by 0.09 eV on average and by at most 0.42, so close levels or spins may be in the wrong order, and 14 of the 60 came out metastable or at or beyond a band's edge. Against 18 measured binding energies HSE06 missed by 0.21 eV on average and by at most 0.74, nearly always binding too strongly. Other functionals' values weren't checked against measurements. Levels in wide-gap oxides and nitrides are probably less sure, since they move with the share of exact exchange. The large cell moved about 95% of r²SCAN's levels and bindings by 0.09 eV or less, though it tends to move a layered host's further. Searching 61 defects again, with three times the random moves, found a lower state in HSE06 for 5 of them, by 0.2 to 0.5 eV, and at 7 of 183 stable charges.", "definitions": "The two parts are nearest neighbours of their kinds of site, and an interstitial lies beside its partner or on an atom beside it. A binding energy is the separate parts' energy less the pair's, so it's positive where they attract. At a fixed charge the parts share it in the cheapest way that their counted states allow, which may leave a hole (h⁺) or an electron (e⁻) to the crystal. At a given Fermi level each has its own stable charge, and electrons come and go at that level. A neutral defect is the lowest of its neutral state and its charged ones with their carriers given to the crystal, at the band's edge or self-trapped. Each charge has the lowest sites, shape and spin that were found for it, so a level may join states on unlike sites. Levels are thermodynamic. Stable charges, structures and unlabelled values are HSE06's. A level at or just beyond an edge is of a localised state, and may lie inside the real gap, above all where HSE06's is too narrow. Another functional's values are for the same charges, from its own valence band, and may lie outside its own gap. They're left out where no such state was obtained in it, or its lowest isn't counted. A state isn't counted if a carrier has over 30% of its weight spread on the far half of the atoms, so shallow, hydrogen-like levels are missing, and such a donor or acceptor shows as charged across the gap. Nor is one in which the host breaks down at an extreme charge, by joining its anions with more holes than the parts bring or by further atoms leaving their sites, though most that have a milder charge's shape do count, as do most pairs with v_O at +2. Such states weren't searched in full. A state's energy is its cell's less the perfect cell's, with its electrons exchanged at the valence band's top and no reservoir for its atoms. Its nearest atoms are in Å from its middle. An atom's moment is the spin in its share of the cell, which can be a neighbour's dangling bond's. A small v is a vacancy.", "notes_with_values_in_HSE06_unless_they_name_another_method": ["Some of these results are doubtful; see the notes after them."], "band_gap_eV": {"HSE06": 1.35, "r2SCAN": 1.03}, "binding_energies": {"at_fixed_charge": [{"reaction": "Zn_In(-1) + Zn_In(-1) + 2 h⁺ → Zn_In–Zn_In(0)", "binding_eV": {"HSE06": 0.17}}, {"reaction": "Zn_In(-1) + Zn_In(-1) → Zn_In–Zn_In(-2)", "binding_eV": {"HSE06": -0.31, "r2SCAN": -0.3, "r2SCAN_in_the_large_cell": -0.3}}], "by_fermi_level_in_HSE06": [{"fermi_level": "the valence band's top", "reaction": "Zn_In(-1) + Zn_In(-1) → Zn_In–Zn_In(0) + 2 e⁻", "binding_eV": {"HSE06": 0.17}}, {"fermi_level": "mid-gap", "reaction": "Zn_In(-1) + Zn_In(-1) → Zn_In–Zn_In(-2)", "binding_eV": {"HSE06": -0.31}}, {"fermi_level": "the conduction band's bottom", "reaction": "Zn_In(-1) + Zn_In(-1) → Zn_In–Zn_In(-2)", "binding_eV": {"HSE06": -0.31}}], "between_neutral_defects_in_HSE06": {"binding_eV": {"HSE06": 0.17}, "with_their_carriers_in_the_crystal": ["Zn_In(-1)"]}, "further_apart_in_r2SCAN": {"charge": -2, "about": "Some pairings beyond nearest neighbours, on the nearest pair's kinds of site, each relaxed once at its spin, with no search. A negative energy means that it's bound more strongly.", "pairings": [{"sites_apart_Å": 5.91, "energy_above_the_nearest_pair_eV": {"r2SCAN": -0.1}}]}}, "stable_charges_in_HSE06": [0, -2], "charge_transition_levels": [{"transition": "(0/-2)", "above_valence_band_eV": {"HSE06": 0.24, "r2SCAN": -0.06, "r2SCAN_in_the_large_cell": -0.06}, "below_conduction_band_in_HSE06_eV": 1.11}], "parts_alone": {"Zn_In": {"stable_charges_in_HSE06": [-1], "charge_transition_levels": []}}, "states": [{"method": "HSE06, with r²SCAN's change to the finer mesh in its energy", "charge": 1, "stable_for_fermi_levels_eV": null, "net_spin_μB": 1, "structure": "One P lies between the sites, with 1 P at 2.20 Å, 1 Zn at 2.31 Å and 1 In at 2.78 Å. One Zn lies 0.51 Å from a 4-fold site of In, with 3 P at 2.35 Å. One Zn lies 0.67 Å from a 4-fold site of In, with 3 P at 2.28 to 2.32 Å. A 4-fold site of P is empty, 1.66 Å from the P, 3.07 Å from the Zn and 2.91 Å from the Zn. Its largest moments, in μB, are 0.62 on P.", "energy_eV": {"HSE06": 4568.271}, "of_which_Kumagai_Oba_correction_eV": 0.029}, {"method": "HSE06, with r²SCAN's change to the finer mesh in its energy", "charge": 0, "stable_for_fermi_levels_eV": [0.0, 0.24], "net_spin_μB": 0, "structure": "One P lies between the sites, with 1 P at 2.27 Å, 1 Zn at 2.39 Å and 2 In at 2.60 Å. One Zn lies 0.44 Å from a 4-fold site of In, with 4 P at 2.33 to 2.50 Å. One Zn lies 0.53 Å from a 4-fold site of In, with 3 P at 2.35 to 2.36 Å. A 4-fold site of P is empty, 1.06 Å from the P, 2.81 Å from the Zn and 3.09 Å from the Zn. Of the host's other atoms, these have drawn apart: In–P from 2.56 to 3.79 Å.", "energy_eV": {"HSE06": 4567.703}, "of_which_Kumagai_Oba_correction_eV": 0, "nearest_atoms": ["P 0.63 0.63 1.11", "Zn 1.35 1.35 -1.05", "Zn -1.87 -1.87 -0.94", "P 2.24 2.24 1.11", "P 2.83 -0.09 -2.13", "P -0.09 2.83 -2.13", "P -0.14 -3.00 -2.05", "P -3.00 -0.14 -2.05", "P -3.00 -2.99 0.80", "In -1.46 1.49 2.39", "In 1.49 -1.46 2.39"], "next_state_found": {"method": "HSE06", "higher_by_eV": {"HSE06": 0.33}, "net_spin_μB": 0, "structure": "One P lies between the sites, with 1 P at 2.28 Å and 3 In at 2.54 to 2.60 Å. One P lies between the sites, with 1 P at 2.28 Å, 1 Zn at 2.48 Å and 2 In at 2.57 to 2.58 Å. One Zn lies 0.54 Å from a 4-fold site of In, with 3 P at 2.35 Å. One Zn lies on a 4-fold site of In, with 4 P at 2.38 to 2.48 Å. A 4-fold site of P is empty, 3.21 Å from the P, 1.01 Å from the P and 6.93 Å from the Zn. A 4-fold site of P is empty, 1.06 Å from the P, 3.30 Å from the P and 3.10 Å from the Zn. The two empty sites are 4.18 Å apart."}}, {"method": "HSE06, with r²SCAN's change to the finer mesh in its energy", "charge": -2, "stable_for_fermi_levels_eV": [0.24, 1.35], "net_spin_μB": 0, "structure": "One Zn lies on a 4-fold site of In, with 4 P at 2.40 to 2.44 Å. One Zn lies on a 4-fold site of In, with 4 P at 2.41 to 2.44 Å. Those two atoms are 4.06 Å apart.", "energy_eV": {"HSE06": 4568.181}, "of_which_Kumagai_Oba_correction_eV": 0.455, "nearest_atoms": ["Zn -1.44 0.00 1.44", "Zn 1.44 0.00 -1.44", "P 0.00 -1.29 0.00", "P -2.87 1.43 0.07", "P 0.07 1.43 -2.87", "P 2.87 1.43 -0.07", "P -0.08 1.43 2.87", "P 2.87 -1.37 -2.87", "P -2.87 -1.37 2.87"]}], "search": {"charges_tried": [-4, -3, -2, -1, 0, 1, 2], "r2SCAN_relaxations_in_the_small_cell": 356, "r2SCAN_relaxations_in_the_main_cell": 26, "HSE06_relaxations": 8}, "host_crystal": {"lattice": "relaxed in r²SCAN", "primitive_cell_Å": ["2.9536 -2.9536 0.0000", "-2.9536 0.0000 -2.9536", "2.9536 2.9536 0.0000"], "atoms_Å": ["In 0.0000 0.0000 0.0000", "P 1.4768 -1.4768 -1.4768"], "static_permittivity_in_r2SCAN_xx_yy_zz": [12.7, 12.7, 12.7], "supercells": {"small": {"atoms": 64, "nearest_image_Å": 11.8}, "main": {"atoms": 216, "nearest_image_Å": 17.7, "matrix": [[-3, -6, -3], [-3, 0, 3], [-3, 0, -3]], "k_point": [0.23, -0.23, -0.25]}, "large": {"atoms": 512, "nearest_image_Å": 23.6}}}, "notes_on_the_results": {"notes_with_values_in_HSE06_unless_they_name_another_method": ["Zn_In–Zn_In(0) has more of the host's atoms off their sites than at -2, so its further carriers may be held by the rearranged host as much as by the defect."]}, "run_times": ["search of many r²SCAN relaxations, four at a time, in the small cell, 9 runs (64 atoms): 790 to 2,823 s each on 16 vCPUs (AMD EPYC, Intel Xeon).", "r²SCAN relaxation, in the main cell, 28 runs: 4 to 15 s each on one H100.", "HSE06 band edges, in the primitive cell (2 atoms): 10 s on 32 vCPUs (AMD EPYC).", "r²SCAN band edges, in the primitive cell, 2 runs (2 atoms): 5 to 24 s each on 32 vCPUs (AMD EPYC).", "HSE06 relaxation, in the main cell, 9 runs: 12 to 45 s each on one H100.", "r²SCAN single point, in the main cell on 2×2×2 k-points, 11 runs: 8 to 16 s each on one H100.", "r²SCAN single point, in the main cell, 4 runs: 4 to 7 s each on one H100.", "r²SCAN relaxation, in the large cell, 4 runs: 12 to 29 s each on one H100."]}